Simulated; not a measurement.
{"formula": "MnAl2Si", "space_group": "P6_3/mmc", "property": "magnetocrystalline anisotropy and orbital moments", "method": {"name": "r²SCAN with spin–orbit coupling, in the projected form, by second variation, summed by tetrahedra", "program": "dft", "known_error": "On 20 ferromagnetic metals in our tests, given their measured structures and orders, it had the measured easy direction for 16 and the anisotropy constant within a factor of two for 10, but another order can reverse its sign. r²SCAN has no unique form for spins that can tilt. On 60 random magnets with small cells, in the DFT code but with smearing, older PAW data and coarser k-meshes, the spin–orbit part in its multicollinear form, which we trust less, differed from the projected form's by a median of 21%, and had the other sign for 6. In the projected form, second variation came within 10% of self-consistent runs for 56 of the 58 of those that had both."}, "notes": ["The anisotropy is for 0 K, and includes the dipolar energy. We haven't tested the orbital moments against measurements.", "The remaining notes are on the crystal's structure and ground state.", "r²SCAN can give a metal moments that are too large, or that the real one lacks, and can choose the wrong order."], "caution": "The crystal's structure or ground state is in some doubt; see the notes after the results.", "values": {"anisotropy_constant_MJ_per_m3": 0.014, "anisotropy_energy_meV_per_magnetic_atom": 0.0048, "easy_axis": "[120]", "hard_axis": "c", "direction_is_clear_of_the_k_point_error": false, "orbital_moments_μB": {"spins along [120]": {"Mn": 0.006}, "spins along a": {"Mn": 0.007}}}, "structure": {"cell": {"a": 3.983, "c": 7.944}, "sites": [["Mn", "2c", "1/3", "2/3", 0.25], ["Al", "4f", "1/3", "2/3", 0.5798], ["Si", "2b", 0, 0, 0.25]], "relaxed_in": "r²SCAN", "starting_structure": "a calculated one from the Alexandria database"}, "ground_state": {"method": "r²SCAN", "program": "dft", "energy_above_hull_meV_per_atom": 58, "magnetic_order": "antiferromagnetic"}, "notes_on_the_results": {"notes": ["In the calculated order, spins are opposed in 2/3 of the Mn–Mn pairs at 3.98 Å and in 2/3 at 4.59 Å. The real crystal's pattern can be another.", "Spin–orbit coupling is added to the collinear state by second variation. In r²SCAN the spin moments within atomic spheres are Mn ±0.83 μB.", "The easiest direction comes out as [120]. Spins along a cost 0.0048 meV per magnetic atom more, and along c, the hardest, 0.0085. The barrier between the first two is K = 0.0141 MJ/m³, to within about 0.0131 from the k-points and how they are summed. K is too near its error, so which direction is easier isn't settled. The order has less symmetry than the crystal, and this is for the domain whose spins are reversed by the shortest step along [110] and kept by that along a.", "In meV per magnetic atom, the energy along a less that along [120] is made of +0.0063 from spin–orbit coupling in second variation with smearing, +0.0000 from removing the smearing and −0.0015 from the dipolar fields between the atoms (without a sample's shape). Half the change in each element's spin–orbit energy is Mn +0.0064, Al +0.0005, Si −0.0007. That splits what two elements cause together equally between them, and would add up to the first part if second order were exact.", "Orbital moments are means over a site's atoms, projected on orthogonalised (Löwdin) atomic orbitals, in second variation, and positive where parallel to the atom's spin.", "The dipolar part is summed over the spin density of the run without spin–orbit coupling. It leaves out each atom's field on itself, taking an atom to be all the points that lie nearest to it. With touching spheres as the atoms, it would be −0.0019 meV per magnetic atom, in place of −0.0015.", "In its projected form, r²SCAN sees the spin density only along the direction that is being tested, so a tilt of the spins away from that direction has no exchange field.", "The finest k-mesh has 2,000 points. The directions' energies are summed on it by tetrahedra, which have no smearing but converge more slowly with the k-mesh. The density, the spin and orbital moments and the elements' shares have a Gaussian smearing of 0.1 eV. The PAW data and the cutoff, of 528 eV, are the defaults of the DFT code.", "The remaining notes are on the crystal's structure and ground state.", "In its magnetic order, a distortion strains the crystal by up to 0.6%, which is averaged out in the structure that is given."]}, "run_times": {"this_property": ["r²SCAN single point (16 atoms, 250 k-points, spin-polarised): 25 s on 4 vCPUs (Intel Xeon).", "NumPy and SciPy, dipolar sum over the spin density: 7 s on 4 vCPUs (Intel Xeon).", "r²SCAN single point with force-theorem magnetic anisotropy, continued from the converged state (16 atoms, 250 k-points, 2,000-point k-mesh for the non-self-consistent bands, spin-polarised): 5.8 min on 4 vCPUs (Intel Xeon).", "Together these used 25 vCPU-minutes."]}}